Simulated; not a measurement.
{"material": "amorphous Y₀.₇Lu₀.₃O₁.₅ on GaN", "family": "amorphous insulators on GaN and silicon carbide", "design": {"channel": "GaN", "host": "Y", "guest": "Lu", "share": 0.3, "nitrogen": 0}, "what": "one periodic stack of partly crystallised Y₀.₇Lu₀.₃O₁.₅ and GaN(0001), with two interfaces", "formula": "Ga120Lu12Y28H18N120O69", "method": "Quenched from the melt with the learned potential PET-MAD, and partly relaxed in r²SCAN with the channel's inner planes held. The barriers use this stack's line-up, HSE06 edges for the channel, and dielectric-dependent PBE0 edges for the vibrating glass. The channel is two mirrored halves, whose backs are capped with hydrogen and face each other across a gap.", "check_against_measurements": {"summary": "Barriers for holes were compared with 18 photoemission values from three groups, mostly of simple oxides on GaN. A change of insulator within one group's values was 0.63 eV off, against 1.03 eV for predicting no change, but among the metal oxides alone it was hardly better than predicting no change. Barriers for electrons failed the same check (1.6 eV off, no better than no change), and oxynitrides, the interface's own dipole and the other properties are unchecked.", "properties": {"barrier for holes": {"bar": "missed, with an error in a change of 0.63 eV, where 0.5 was allowed and predicting no change gives 1.03", "least_change_taken_as_resolved": "0.65 eV"}}, "failed": {"barrier for electrons": "an error in a change of 1.63 eV, against a bar of 0.50 and 1.60 for predicting no change"}}, "known_limit": "Against 12 measured cases on GaN and SiC, ten of this method's conduction edges were within about 0.8 eV, as often high as low. MgO's was about 3 eV too low, and that of an oxide of Al and Ti 1.5 eV too high. So a change in the barrier for electrons between insulators was no better than predicting none.", "caveats": ["By our own rule, a cell is partly crystallised if its cations' strongest Bragg peak is over half a perfect crystal's. Glassy ones have 0.15 to 0.4 of it, and some lie between.", "The hybrid's gaps of these glasses can miss those of real films by about 2 eV either way. Silica's is 9.9 eV against a measured 8.9 (Afanas'ev and Stesmans, 2000), and MgO's barriers on GaN are 2.3 eV for holes and 0.1 for electrons, against a measured 1.2 and 2.8 (Supardan and colleagues, 2019)."], "quench_ps": 13.8, "partly_crystallised": true, "strongest_bragg_peak_of_the_cations": 0.565, "barriers_ev": {"electrons": 1.291, "holes": 1.166}, "r2scan_gap_at_one_k_point_ev": 1.986, "largest_force_left_ev_angstrom": 0.109, "structure_from_learned_potential": {"lattice_angstrom": [[9.567, 5.524, 0.0], [-9.567, 5.524, 0.0], [0.0, 0.0, 45.483]], "sites_fractional": [["Ga", 0.003, 0.506, 0.6147], ["Ga", 0.1697, 0.8389, 0.6167], ["Ga", 0.0033, 0.0038, 0.6174], ["Ga", 0.1707, 0.3386, 0.6181], ["Ga", 0.3353, 0.6725, 0.6167], ["Ga", 0.3366, 0.1704, 0.618], ["Ga", 0.5015, 0.5042, 0.617], ["Ga", 0.6683, 0.8366, 0.6174], ["Ga", 0.5027, 0.0036, 0.6169], ["Ga", 0.6688, 0.3376, 0.6187], ["Ga", 0.8338, 0.6701, 0.6161], ["Ga", 0.8344, 0.1692, 0.616], ["N", 0.17, 0.6729, 0.6019], ["N", 0.3364, 0.005, 0.6028], ["N", 0.1699, 0.1715, 0.6036], ["N", 0.3355, 0.5044, 0.6031], ["N", 0.5038, 0.8376, 0.6027], ["N", 0.5024, 0.3376, 0.6036], ["N", 0.6671, 0.6695, 0.6027], ["N", 0.8357, 0.0026, 0.603], ["N", 0.6688, 0.1717, 0.603], ["N", 0.8324, 0.5023, 0.6027], ["N", 0.0013, 0.8368, 0.6027], ["N", 0.0028, 0.3362, 0.6029], ["Ga", 0.1676, 0.6679, 0.5595], ["Ga", 0.3338, 0.0009, 0.56], ["Ga", 0.1673, 0.1675, 0.5604], ["Ga", 0.3335, 0.5004, 0.5601], ["Ga", 0.5007, 0.8339, 0.56], ["Ga", 0.5004, 0.3337, 0.5604], ["Ga", 0.6664, 0.6669, 0.5599], ["Ga", 0.8337, 1.0, 0.56], ["Ga", 0.6668, 0.1676, 0.5601], ["Ga", 0.8324, 0.4997, 0.5598], ["Ga", 0.0003, 0.8339, 0.5599], ["Ga", 0.0007, 0.3334, 0.5599], ["N", 0.0, 0.5, 0.5457], ["N", 0.1667, 0.8333, 0.5457], ["N", 0.0, 0.0, 0.5457], ["N", 0.1667, 0.3333, 0.5457], ["N", 0.3333, 0.6667, 0.5457], ["N", 0.3333, 0.1667, 0.5457], ["N", 0.5, 0.5, 0.5457], ["N", 0.6667, 0.8333, 0.5457], ["N", 0.5, 0.0, 0.5457], ["N", 0.6667, 0.3333, 0.5457], ["N", 0.8333, 0.6667, 0.5457], ["N", 0.8333, 0.1667, 0.5457], ["Ga", 0.0, 0.5, 0.5027], ["Ga", 0.1667, 0.8333, 0.5027], ["Ga", 0.0, 0.0, 0.5027], ["Ga", 0.1667, 0.3333, 0.5027], ["Ga", 0.3333, 0.6667, 0.5027], ["Ga", 0.3333, 0.1667, 0.5027], ["Ga", 0.5, 0.5, 0.5027], ["Ga", 0.6667, 0.8333, 0.5027], ["Ga", 0.5, 0.0, 0.5027], ["Ga", 0.6667, 0.3333, 0.5027], ["Ga", 0.8333, 0.6667, 0.5027], ["Ga", 0.8333, 0.1667, 0.5027], ["N", 0.1667, 0.6667, 0.4886], ["N", 0.3333, 1.0, 0.4886], ["N", 0.1667, 0.1667, 0.4886], ["N", 0.3333, 0.5, 0.4886], ["N", 0.5, 0.8333, 0.4886], ["N", 0.5, 0.3333, 0.4886], ["N", 0.6667, 0.6667, 0.4886], ["N", 0.8333, 1.0, 0.4886], ["N", 0.6667, 0.1667, 0.4886], ["N", 0.8333, 0.5, 0.4886], ["N", 0.0, 0.8333, 0.4886], ["N", 1.0, 0.3333, 0.4886], ["Ga", 0.1667, 0.6667, 0.4456], ["Ga", 0.3333, 1.0, 0.4456], ["Ga", 0.1667, 0.1667, 0.4456], ["Ga", 0.3333, 0.5, 0.4456], ["Ga", 0.5, 0.8333, 0.4456], ["Ga", 0.5, 0.3333, 0.4456], ["Ga", 0.6667, 0.6667, 0.4456], ["Ga", 0.8333, 1.0, 0.4456], ["Ga", 0.6667, 0.1667, 0.4456], ["Ga", 0.8333, 0.5, 0.4456], ["Ga", 0.0, 0.8333, 0.4456], ["Ga", 1.0, 0.3333, 0.4456], ["N", 0.0, 0.5, 0.4315], ["N", 0.1667, 0.8333, 0.4315], ["N", 0.0, 0.0, 0.4315], ["N", 0.1667, 0.3333, 0.4315], ["N", 0.3333, 0.6667, 0.4315], ["N", 0.3333, 0.1667, 0.4315], ["N", 0.5, 0.5, 0.4315], ["N", 0.6667, 0.8333, 0.4315], ["N", 0.5, 0.0, 0.4315], ["N", 0.6667, 0.3333, 0.4315], ["N", 0.8333, 0.6667, 0.4315], ["N", 0.8333, 0.1667, 0.4315], ["Ga", 0.0, 0.5, 0.3885], ["Ga", 0.1667, 0.8333, 0.3885], ["Ga", 0.0, 0.0, 0.3885], ["Ga", 0.1667, 0.3333, 0.3885], ["Ga", 0.3333, 0.6667, 0.3885], ["Ga", 0.3333, 0.1667, 0.3885], ["Ga", 0.5, 0.5, 0.3885], ["Ga", 0.6667, 0.8333, 0.3885], ["Ga", 0.5, 0.0, 0.3885], ["Ga", 0.6667, 0.3333, 0.3885], ["Ga", 0.8333, 0.6667, 0.3885], ["Ga", 0.8333, 0.1667, 0.3885], ["N", 0.1667, 0.6667, 0.3744], ["N", 0.3333, 1.0, 0.3744], ["N", 0.1667, 0.1667, 0.3744], ["N", 0.3333, 0.5, 0.3744], ["N", 0.5, 0.8333, 0.3744], ["N", 0.5, 0.3333, 0.3744], ["N", 0.6667, 0.6667, 0.3744], ["N", 0.8333, 1.0, 0.3744], ["N", 0.6667, 0.1667, 0.3744], ["N", 0.8333, 0.5, 0.3744], ["N", 0.0, 0.8333, 0.3744], ["N", 1.0, 0.3333, 0.3744], ["H", 0.3333, 1.0, 0.352], ["H", 0.1667, 0.1667, 0.352], ["H", 0.3333, 0.5, 0.352], ["H", 0.5, 0.8333, 0.352], ["H", 0.6667, 0.6667, 0.352], ["H", 0.6667, 0.1667, 0.352], ["H", 0.8333, 0.5, 0.352], ["H", 0.0, 0.8333, 0.352], ["H", 1.0, 0.3333, 0.352], ["Ga", 0.9999, 0.4993, 0.0076], ["Ga", 0.1678, 0.8354, 0.0003], ["Ga", 0.9983, 0.998, 0.9986], ["Ga", 0.1708, 0.342, 0.9971], ["Ga", 0.3341, 0.6711, 0.998], ["Ga", 0.333, 0.1663, 0.0073], ["Ga", 0.4997, 0.502, 0.0009], ["Ga", 0.6638, 0.8312, 0.0015], ["Ga", 0.5013, 0.999, 0.9986], ["Ga", 0.6664, 0.3283, 0.0014], ["Ga", 0.833, 0.6673, 0.9978], ["Ga", 0.8338, 0.1654, 0.9989], ["N", 0.1665, 0.6676, 0.0142], ["N", 0.3351, 0.0003, 0.0148], ["N", 0.1655, 0.1695, 0.0125], ["N", 0.334, 0.5046, 0.014], ["N", 0.4979, 0.8344, 0.0148], ["N", 0.5006, 0.3335, 0.0149], ["N", 0.6695, 0.6656, 0.0146], ["N", 0.8345, 0.0005, 0.014], ["N", 0.6677, 0.1635, 0.0145], ["N", 0.8324, 0.5007, 0.0141], ["N", 0.999, 0.832, 0.0137], ["N", 0.9998, 0.3316, 0.0143], ["Ga", 0.169, 0.6683, 0.0577], ["Ga", 0.3344, 0.9988, 0.0579], ["Ga", 0.1644, 0.167, 0.057], ["Ga", 0.3333, 0.5011, 0.0565], ["Ga", 0.4996, 0.8334, 0.0569], ["Ga", 0.5014, 0.335, 0.0581], ["Ga", 0.6676, 0.667, 0.0571], ["Ga", 0.8333, 0.9999, 0.0568], ["Ga", 0.6668, 0.1652, 0.0569], ["Ga", 0.832, 0.501, 0.0577], ["Ga", 0.9992, 0.8329, 0.0565], ["Ga", 0.9997, 0.331, 0.0576], ["N", 0.0, 0.5, 0.0712], ["N", 0.1667, 0.8333, 0.0712], ["N", 0.0, 0.0, 0.0712], ["N", 0.1667, 0.3333, 0.0712], ["N", 0.3333, 0.6667, 0.0712], ["N", 0.3333, 0.1667, 0.0712], ["N", 0.5, 0.5, 0.0712], ["N", 0.6667, 0.8333, 0.0712], ["N", 0.5, 0.0, 0.0712], ["N", 0.6667, 0.3333, 0.0712], ["N", 0.8333, 0.6667, 0.0712], ["N", 0.8333, 0.1667, 0.0712], ["Ga", 0.0, 0.5, 0.1142], ["Ga", 0.1667, 0.8333, 0.1142], ["Ga", 0.0, 0.0, 0.1142], ["Ga", 0.1667, 0.3333, 0.1142], ["Ga", 0.3333, 0.6667, 0.1142], ["Ga", 0.3333, 0.1667, 0.1142], ["Ga", 0.5, 0.5, 0.1142], ["Ga", 0.6667, 0.8333, 0.1142], ["Ga", 0.5, 0.0, 0.1142], ["Ga", 0.6667, 0.3333, 0.1142], ["Ga", 0.8333, 0.6667, 0.1142], ["Ga", 0.8333, 0.1667, 0.1142], ["N", 0.1667, 0.6667, 0.1283], ["N", 0.3333, 1.0, 0.1283], ["N", 0.1667, 0.1667, 0.1283], ["N", 0.3333, 0.5, 0.1283], ["N", 0.5, 0.8333, 0.1283], ["N", 0.5, 0.3333, 0.1283], ["N", 0.6667, 0.6667, 0.1283], ["N", 0.8333, 1.0, 0.1283], ["N", 0.6667, 0.1667, 0.1283], ["N", 0.8333, 0.5, 0.1283], ["N", 0.0, 0.8333, 0.1283], ["N", 1.0, 0.3333, 0.1283], ["Ga", 0.1667, 0.6667, 0.1713], ["Ga", 0.3333, 1.0, 0.1713], ["Ga", 0.1667, 0.1667, 0.1713], ["Ga", 0.3333, 0.5, 0.1713], ["Ga", 0.5, 0.8333, 0.1713], ["Ga", 0.5, 0.3333, 0.1713], ["Ga", 0.6667, 0.6667, 0.1713], ["Ga", 0.8333, 1.0, 0.1713], ["Ga", 0.6667, 0.1667, 0.1713], ["Ga", 0.8333, 0.5, 0.1713], ["Ga", 0.0, 0.8333, 0.1713], ["Ga", 1.0, 0.3333, 0.1713], ["N", 0.0, 0.5, 0.1854], ["N", 0.1667, 0.8333, 0.1854], ["N", 0.0, 0.0, 0.1854], ["N", 0.1667, 0.3333, 0.1854], ["N", 0.3333, 0.6667, 0.1854], ["N", 0.3333, 0.1667, 0.1854], ["N", 0.5, 0.5, 0.1854], ["N", 0.6667, 0.8333, 0.1854], ["N", 0.5, 0.0, 0.1854], ["N", 0.6667, 0.3333, 0.1854], ["N", 0.8333, 0.6667, 0.1854], ["N", 0.8333, 0.1667, 0.1854], ["Ga", 0.0, 0.5, 0.2284], ["Ga", 0.1667, 0.8333, 0.2284], ["Ga", 0.0, 0.0, 0.2284], ["Ga", 0.1667, 0.3333, 0.2284], ["Ga", 0.3333, 0.6667, 0.2284], ["Ga", 0.3333, 0.1667, 0.2284], ["Ga", 0.5, 0.5, 0.2284], ["Ga", 0.6667, 0.8333, 0.2284], ["Ga", 0.5, 0.0, 0.2284], ["Ga", 0.6667, 0.3333, 0.2284], ["Ga", 0.8333, 0.6667, 0.2284], ["Ga", 0.8333, 0.1667, 0.2284], ["N", 0.1667, 0.6667, 0.2425], ["N", 0.3333, 1.0, 0.2425], ["N", 0.1667, 0.1667, 0.2425], ["N", 0.3333, 0.5, 0.2425], ["N", 0.5, 0.8333, 0.2425], ["N", 0.5, 0.3333, 0.2425], ["N", 0.6667, 0.6667, 0.2425], ["N", 0.8333, 1.0, 0.2425], ["N", 0.6667, 0.1667, 0.2425], ["N", 0.8333, 0.5, 0.2425], ["N", 0.0, 0.8333, 0.2425], ["N", 1.0, 0.3333, 0.2425], ["H", 0.3333, 1.0, 0.2649], ["H", 0.1667, 0.1667, 0.2649], ["H", 0.3333, 0.5, 0.2649], ["H", 0.5, 0.8333, 0.2649], ["H", 0.6667, 0.6667, 0.2649], ["H", 0.6667, 0.1667, 0.2649], ["H", 0.8333, 0.5, 0.2649], ["H", 0.0, 0.8333, 0.2649], ["H", 1.0, 0.3333, 0.2649], ["O", 0.6287, 0.3004, 0.723], ["Y", 0.6787, 0.6854, 0.7535], ["Y", 0.3516, 0.4335, 0.8716], ["Y", 0.3282, 0.8645, 0.9265], ["Lu", 0.174, 0.0412, 0.6871], ["Lu", 0.8301, 0.9455, 0.8054], ["O", 0.8392, 0.165, 0.9583], ["Lu", 0.4392, 0.1291, 0.7489], ["O", 0.514, 0.022, 0.8965], ["O", 0.9785, 0.4989, 0.7119], ["O", 0.04, 0.0085, 0.8343], ["Y", 0.3455, 0.8481, 0.6858], ["Y", 0.479, 0.6573, 0.9339], ["O", 0.1352, 0.2746, 0.8879], ["O", 0.1369, 0.7646, 0.8345], ["O", 0.1763, 0.3603, 0.6587], ["O", 0.5399, 0.5862, 0.8425], ["O", 0.7525, 0.4416, 0.788], ["O", 0.0336, 0.6616, 0.7655], ["O", 0.9864, 0.9794, 0.9586], ["Y", 0.3471, 0.3825, 0.7539], ["O", 0.6496, 0.8182, 0.9619], ["O", 0.9309, 0.8916, 0.8945], ["O", 0.1611, 0.8589, 0.7113], ["O", 0.5226, 0.531, 0.782], ["O", 0.5059, 0.5214, 0.7171], ["O", 0.5074, 0.0041, 0.6572], ["O", 0.3376, 0.7022, 0.9587], ["O", 0.4274, 0.2651, 0.7819], ["O", 0.6585, 0.3306, 0.6597], ["Lu", 0.6274, 0.9571, 0.7478], ["O", 0.5399, 0.0523, 0.781], ["O", 0.6936, 0.8345, 0.7187], ["Lu", 0.4586, 0.1659, 0.8736], ["O", 0.6681, 0.3236, 0.9618], ["O", 0.0052, 0.5157, 0.6547], ["Lu", 0.3348, 0.9062, 0.8081], ["O", 0.3298, 0.6874, 0.7169], ["O", 0.903, 0.1858, 0.8279], ["O", 0.248, 0.5062, 0.8417], ["O", 0.9782, 0.4765, 0.8315], ["O", 0.0027, 0.4663, 0.8956], ["O", 0.6176, 0.8131, 0.7813], ["Y", 0.8455, 0.9983, 0.6856], ["Y", 0.0002, 0.3538, 0.6809], ["Y", 0.9934, 0.1975, 0.7464], ["O", 0.2746, 0.0433, 0.8995], ["O", 0.8092, 0.0764, 0.7738], ["Y", 0.3379, 0.5334, 0.6864], ["O", 0.6456, 0.8101, 0.9039], ["O", 0.1699, 0.8477, 0.6572], ["O", 0.7382, 0.8905, 0.8475], ["O", 0.3585, 0.7047, 0.8955], ["O", 0.1672, 0.3751, 0.9589], ["O", 0.8706, 0.7927, 0.7841], ["Lu", 0.7127, 0.7049, 0.8713], ["O", 0.3873, 0.2929, 0.8458], ["O", 0.5433, 0.5335, 0.9012], ["Y", 0.6516, 0.4747, 0.9349], ["O", 0.6421, 0.2567, 0.8387], ["Y", 0.5774, 0.4209, 0.8166], ["Y", 0.0166, 0.8255, 0.9326], ["O", 0.6842, 0.8344, 0.658], ["Y", 0.9507, 0.096, 0.8666], ["Lu", 0.8212, 0.4651, 0.7427], ["Y", 0.0307, 0.3208, 0.9227], ["Lu", 0.1652, 0.6255, 0.867], ["Y", 0.4422, 0.6482, 0.8089], ["O", 0.1241, 0.7629, 0.8981], ["O", 0.4229, 0.8106, 0.8324], ["Y", 0.241, 0.1407, 0.8098], ["O", 0.1472, 0.2411, 0.7829], ["O", 0.834, 0.1685, 0.6572], ["Lu", 0.1317, 0.9154, 0.8667], ["O", 0.9542, 0.3647, 0.7699], ["O", 0.181, 0.8525, 0.9609], ["Y", 0.8189, 0.4031, 0.8672], ["O", 0.8256, 0.1569, 0.7137], ["O", 0.0112, 0.0115, 0.6582], ["O", 0.3404, 0.1763, 0.6588], ["O", 0.4981, 0.0111, 0.9587], ["Y", 0.754, 0.2279, 0.7999], ["O", 0.7942, 0.5798, 0.8503], ["O", 0.2353, 0.9809, 0.7762], ["Y", 0.4956, 0.3374, 0.6873], ["Y", 0.9411, 0.6344, 0.8097], ["Y", 0.6557, 0.1624, 0.6858], ["Y", 0.6628, 0.1652, 0.9314], ["Y", 0.1521, 0.567, 0.7448], ["O", 0.3295, 0.2046, 0.7203], ["Y", 0.9915, 0.6696, 0.6823], ["O", 0.5046, 0.5124, 0.6588], ["O", 0.2634, 0.5296, 0.7798], ["O", 0.8289, 0.6699, 0.6571], ["Y", 0.8106, 0.9623, 0.9332], ["O", 0.504, 0.4994, 0.9612], ["O", 0.4996, 0.0077, 0.7185], ["Lu", 0.6777, 0.6738, 0.6839], ["O", 0.3394, 0.6844, 0.6568], ["O", 0.3254, 0.0318, 0.8392], ["O", 0.0118, 0.0227, 0.7214], ["O", 0.8288, 0.1316, 0.902], ["Lu", 0.0883, 0.3839, 0.8095], ["O", 0.6477, 0.3216, 0.9015], ["O", 0.825, 0.6508, 0.7215], ["Y", 0.0442, 0.8582, 0.7493], ["O", 0.1636, 0.3849, 0.721], ["O", 0.8373, 0.6539, 0.9565], ["Y", 0.5515, 0.8813, 0.8711]]}, "structure_after_r2scan": {"lattice_angstrom": [[9.567, 5.524, 0.0], [-9.567, 5.524, 0.0], [0.0, 0.0, 45.483]], "sites_fractional": [["Ga", 0.002, 0.5025, 0.6148], ["Ga", 0.1675, 0.8354, 0.6167], ["Ga", 0.002, 0.0016, 0.6171], ["Ga", 0.1688, 0.3356, 0.6176], ["Ga", 0.3345, 0.6693, 0.6166], ["Ga", 0.3343, 0.1669, 0.6179], ["Ga", 0.4994, 0.5002, 0.6168], ["Ga", 0.6664, 0.8324, 0.6171], ["Ga", 0.5004, 0.0002, 0.6168], ["Ga", 0.6673, 0.3341, 0.6188], ["Ga", 0.8329, 0.6676, 0.6161], ["Ga", 0.832, 0.1652, 0.6158], ["N", 0.169, 0.67, 0.602], ["N", 0.3344, 0.0018, 0.6028], ["N", 0.1686, 0.1691, 0.6034], ["N", 0.3344, 0.5014, 0.6029], ["N", 0.5024, 0.8349, 0.6026], ["N", 0.501, 0.334, 0.6036], ["N", 0.6655, 0.6658, 0.6027], ["N", 0.8339, 0.9992, 0.6029], ["N", 0.6669, 0.1685, 0.603], ["N", 0.8317, 0.4997, 0.6028], ["N", 1.0, 0.8346, 0.6027], ["N", 0.0006, 0.3327, 0.6027], ["Ga", 0.1675, 0.6677, 0.5596], ["Ga", 0.3336, 0.0005, 0.5601], ["Ga", 0.1672, 0.1672, 0.5604], ["Ga", 0.3334, 0.5002, 0.5601], ["Ga", 0.5005, 0.8338, 0.56], ["Ga", 0.5003, 0.3333, 0.5605], ["Ga", 0.6663, 0.6665, 0.5599], ["Ga", 0.8334, 0.9996, 0.56], ["Ga", 0.6665, 0.1673, 0.5602], ["Ga", 0.8323, 0.4995, 0.56], ["Ga", 0.0002, 0.8336, 0.56], ["Ga", 0.0004, 0.333, 0.5599], ["N", 0.0, 0.5, 0.5457], ["N", 0.1667, 0.8333, 0.5457], ["N", 0.0, 0.0, 0.5457], ["N", 0.1667, 0.3333, 0.5457], ["N", 0.3333, 0.6667, 0.5457], ["N", 0.3333, 0.1667, 0.5457], ["N", 0.5, 0.5, 0.5457], ["N", 0.6667, 0.8333, 0.5457], ["N", 0.5, 0.0, 0.5457], ["N", 0.6667, 0.3333, 0.5457], ["N", 0.8333, 0.6667, 0.5457], ["N", 0.8333, 0.1667, 0.5457], ["Ga", 0.0, 0.5, 0.5027], ["Ga", 0.1667, 0.8333, 0.5027], ["Ga", 0.0, 0.0, 0.5027], ["Ga", 0.1667, 0.3333, 0.5027], ["Ga", 0.3333, 0.6667, 0.5027], ["Ga", 0.3333, 0.1667, 0.5027], ["Ga", 0.5, 0.5, 0.5027], ["Ga", 0.6667, 0.8333, 0.5027], ["Ga", 0.5, 0.0, 0.5027], ["Ga", 0.6667, 0.3333, 0.5027], ["Ga", 0.8333, 0.6667, 0.5027], ["Ga", 0.8333, 0.1667, 0.5027], ["N", 0.1667, 0.6667, 0.4886], ["N", 0.3333, 1.0, 0.4886], ["N", 0.1667, 0.1667, 0.4886], ["N", 0.3333, 0.5, 0.4886], ["N", 0.5, 0.8333, 0.4886], ["N", 0.5, 0.3333, 0.4886], ["N", 0.6667, 0.6667, 0.4886], ["N", 0.8333, 1.0, 0.4886], ["N", 0.6667, 0.1667, 0.4886], ["N", 0.8333, 0.5, 0.4886], ["N", 0.0, 0.8333, 0.4886], ["N", 1.0, 0.3333, 0.4886], ["Ga", 0.1667, 0.6667, 0.4456], ["Ga", 0.3333, 1.0, 0.4456], ["Ga", 0.1667, 0.1667, 0.4456], ["Ga", 0.3333, 0.5, 0.4456], ["Ga", 0.5, 0.8333, 0.4456], ["Ga", 0.5, 0.3333, 0.4456], ["Ga", 0.6667, 0.6667, 0.4456], ["Ga", 0.8333, 1.0, 0.4456], ["Ga", 0.6667, 0.1667, 0.4456], ["Ga", 0.8333, 0.5, 0.4456], ["Ga", 0.0, 0.8333, 0.4456], ["Ga", 1.0, 0.3333, 0.4456], ["N", 0.0, 0.5, 0.4315], ["N", 0.1667, 0.8333, 0.4315], ["N", 0.0, 0.0, 0.4315], ["N", 0.1667, 0.3333, 0.4315], ["N", 0.3333, 0.6667, 0.4315], ["N", 0.3333, 0.1667, 0.4315], ["N", 0.5, 0.5, 0.4315], ["N", 0.6667, 0.8333, 0.4315], ["N", 0.5, 0.0, 0.4315], ["N", 0.6667, 0.3333, 0.4315], ["N", 0.8333, 0.6667, 0.4315], ["N", 0.8333, 0.1667, 0.4315], ["Ga", 0.0, 0.5, 0.3885], ["Ga", 0.1667, 0.8333, 0.3885], ["Ga", 0.0, 0.0, 0.3885], ["Ga", 0.1667, 0.3333, 0.3885], ["Ga", 0.3333, 0.6667, 0.3885], ["Ga", 0.3333, 0.1667, 0.3885], ["Ga", 0.5, 0.5, 0.3885], ["Ga", 0.6667, 0.8333, 0.3885], ["Ga", 0.5, 0.0, 0.3885], ["Ga", 0.6667, 0.3333, 0.3885], ["Ga", 0.8333, 0.6667, 0.3885], ["Ga", 0.8333, 0.1667, 0.3885], ["N", 0.1667, 0.6667, 0.3744], ["N", 0.3333, 1.0, 0.3744], ["N", 0.1667, 0.1667, 0.3744], ["N", 0.3333, 0.5, 0.3744], ["N", 0.5, 0.8333, 0.3744], ["N", 0.5, 0.3333, 0.3744], ["N", 0.6667, 0.6667, 0.3744], ["N", 0.8333, 1.0, 0.3744], ["N", 0.6667, 0.1667, 0.3744], ["N", 0.8333, 0.5, 0.3744], ["N", 0.0, 0.8333, 0.3744], ["N", 1.0, 0.3333, 0.3744], ["H", 0.3333, 1.0, 0.352], ["H", 0.1667, 0.1667, 0.352], ["H", 0.3333, 0.5, 0.352], ["H", 0.5, 0.8333, 0.352], ["H", 0.6667, 0.6667, 0.352], ["H", 0.6667, 0.1667, 0.352], ["H", 0.8333, 0.5, 0.352], ["H", 0.0, 0.8333, 0.352], ["H", 1.0, 0.3333, 0.352], ["Ga", 0.9995, 0.4982, 0.007], ["Ga", 0.1662, 0.8334, 0.9999], ["Ga", 0.9966, 0.9956, 0.9979], ["Ga", 0.1704, 0.341, 0.9963], ["Ga", 0.3333, 0.6702, 0.9977], ["Ga", 0.3321, 0.1658, 0.0067], ["Ga", 0.4987, 0.4996, 0.0007], ["Ga", 0.6611, 0.8286, 0.0011], ["Ga", 0.4994, 0.9975, 0.9981], ["Ga", 0.6663, 0.3261, 0.0009], ["Ga", 0.8309, 0.6647, 0.9975], ["Ga", 0.8328, 0.1626, 0.9985], ["N", 0.1662, 0.6667, 0.0142], ["N", 0.3334, 0.9994, 0.0145], ["N", 0.1641, 0.1677, 0.0122], ["N", 0.3333, 0.5033, 0.0137], ["N", 0.4967, 0.8335, 0.0146], ["N", 0.5009, 0.3319, 0.0147], ["N", 0.6682, 0.6638, 0.0144], ["N", 0.8328, 0.9975, 0.0136], ["N", 0.6669, 0.1614, 0.0142], ["N", 0.8316, 0.499, 0.0139], ["N", 0.9974, 0.8302, 0.0134], ["N", 0.9992, 0.3304, 0.0137], ["Ga", 0.1689, 0.6682, 0.0575], ["Ga", 0.3342, 0.9987, 0.0576], ["Ga", 0.1641, 0.1668, 0.0567], ["Ga", 0.3331, 0.5011, 0.0563], ["Ga", 0.4995, 0.8335, 0.0568], ["Ga", 0.5013, 0.3347, 0.0579], ["Ga", 0.6675, 0.6668, 0.0569], ["Ga", 0.833, 0.9995, 0.0564], ["Ga", 0.6667, 0.1648, 0.0567], ["Ga", 0.8319, 0.5008, 0.0574], ["Ga", 0.9989, 0.8327, 0.0562], ["Ga", 0.9996, 0.3308, 0.0571], ["N", 0.0, 0.5, 0.0712], ["N", 0.1667, 0.8333, 0.0712], ["N", 0.0, 0.0, 0.0712], ["N", 0.1667, 0.3333, 0.0712], ["N", 0.3333, 0.6667, 0.0712], ["N", 0.3333, 0.1667, 0.0712], ["N", 0.5, 0.5, 0.0712], ["N", 0.6667, 0.8333, 0.0712], ["N", 0.5, 0.0, 0.0712], ["N", 0.6667, 0.3333, 0.0712], ["N", 0.8333, 0.6667, 0.0712], ["N", 0.8333, 0.1667, 0.0712], ["Ga", 0.0, 0.5, 0.1142], ["Ga", 0.1667, 0.8333, 0.1142], ["Ga", 0.0, 0.0, 0.1142], ["Ga", 0.1667, 0.3333, 0.1142], ["Ga", 0.3333, 0.6667, 0.1142], ["Ga", 0.3333, 0.1667, 0.1142], ["Ga", 0.5, 0.5, 0.1142], ["Ga", 0.6667, 0.8333, 0.1142], ["Ga", 0.5, 0.0, 0.1142], ["Ga", 0.6667, 0.3333, 0.1142], ["Ga", 0.8333, 0.6667, 0.1142], ["Ga", 0.8333, 0.1667, 0.1142], ["N", 0.1667, 0.6667, 0.1283], ["N", 0.3333, 1.0, 0.1283], ["N", 0.1667, 0.1667, 0.1283], ["N", 0.3333, 0.5, 0.1283], ["N", 0.5, 0.8333, 0.1283], ["N", 0.5, 0.3333, 0.1283], ["N", 0.6667, 0.6667, 0.1283], ["N", 0.8333, 1.0, 0.1283], ["N", 0.6667, 0.1667, 0.1283], ["N", 0.8333, 0.5, 0.1283], ["N", 0.0, 0.8333, 0.1283], ["N", 1.0, 0.3333, 0.1283], ["Ga", 0.1667, 0.6667, 0.1713], ["Ga", 0.3333, 1.0, 0.1713], ["Ga", 0.1667, 0.1667, 0.1713], ["Ga", 0.3333, 0.5, 0.1713], ["Ga", 0.5, 0.8333, 0.1713], ["Ga", 0.5, 0.3333, 0.1713], ["Ga", 0.6667, 0.6667, 0.1713], ["Ga", 0.8333, 1.0, 0.1713], ["Ga", 0.6667, 0.1667, 0.1713], ["Ga", 0.8333, 0.5, 0.1713], ["Ga", 0.0, 0.8333, 0.1713], ["Ga", 1.0, 0.3333, 0.1713], ["N", 0.0, 0.5, 0.1854], ["N", 0.1667, 0.8333, 0.1854], ["N", 0.0, 0.0, 0.1854], ["N", 0.1667, 0.3333, 0.1854], ["N", 0.3333, 0.6667, 0.1854], ["N", 0.3333, 0.1667, 0.1854], ["N", 0.5, 0.5, 0.1854], ["N", 0.6667, 0.8333, 0.1854], ["N", 0.5, 0.0, 0.1854], ["N", 0.6667, 0.3333, 0.1854], ["N", 0.8333, 0.6667, 0.1854], ["N", 0.8333, 0.1667, 0.1854], ["Ga", 0.0, 0.5, 0.2284], ["Ga", 0.1667, 0.8333, 0.2284], ["Ga", 0.0, 0.0, 0.2284], ["Ga", 0.1667, 0.3333, 0.2284], ["Ga", 0.3333, 0.6667, 0.2284], ["Ga", 0.3333, 0.1667, 0.2284], ["Ga", 0.5, 0.5, 0.2284], ["Ga", 0.6667, 0.8333, 0.2284], ["Ga", 0.5, 0.0, 0.2284], ["Ga", 0.6667, 0.3333, 0.2284], ["Ga", 0.8333, 0.6667, 0.2284], ["Ga", 0.8333, 0.1667, 0.2284], ["N", 0.1667, 0.6667, 0.2425], ["N", 0.3333, 1.0, 0.2425], ["N", 0.1667, 0.1667, 0.2425], ["N", 0.3333, 0.5, 0.2425], ["N", 0.5, 0.8333, 0.2425], ["N", 0.5, 0.3333, 0.2425], ["N", 0.6667, 0.6667, 0.2425], ["N", 0.8333, 1.0, 0.2425], ["N", 0.6667, 0.1667, 0.2425], ["N", 0.8333, 0.5, 0.2425], ["N", 0.0, 0.8333, 0.2425], ["N", 1.0, 0.3333, 0.2425], ["H", 0.3333, 1.0, 0.2649], ["H", 0.1667, 0.1667, 0.2649], ["H", 0.3333, 0.5, 0.2649], ["H", 0.5, 0.8333, 0.2649], ["H", 0.6667, 0.6667, 0.2649], ["H", 0.6667, 0.1667, 0.2649], ["H", 0.8333, 0.5, 0.2649], ["H", 0.0, 0.8333, 0.2649], ["H", 1.0, 0.3333, 0.2649], ["O", 0.6202, 0.2862, 0.7232], ["Y", 0.6686, 0.6675, 0.753], ["Y", 0.342, 0.4155, 0.8716], ["Y", 0.3208, 0.8523, 0.926], ["Lu", 0.1678, 0.0277, 0.6869], ["Lu", 0.8195, 0.9269, 0.8051], ["O", 0.8349, 0.1548, 0.9579], ["Lu", 0.4307, 0.1139, 0.7488], ["O", 0.5082, 0.0072, 0.8963], ["O", 0.9699, 0.4835, 0.7119], ["O", 0.0293, 0.9871, 0.8338], ["Y", 0.3398, 0.8375, 0.6857], ["Y", 0.4699, 0.6433, 0.9336], ["O", 0.1253, 0.2541, 0.8873], ["O", 0.1286, 0.7447, 0.8344], ["O", 0.1726, 0.3556, 0.6582], ["O", 0.53, 0.5669, 0.8424], ["O", 0.744, 0.4254, 0.788], ["O", 0.0248, 0.6462, 0.7656], ["O", 0.9819, 0.9727, 0.9579], ["Y", 0.3376, 0.3664, 0.7538], ["O", 0.6407, 0.8078, 0.9618], ["O", 0.9208, 0.8741, 0.8938], ["O", 0.1533, 0.8447, 0.7115], ["O", 0.5136, 0.514, 0.7817], ["O", 0.4967, 0.5067, 0.7169], ["O", 0.5013, 0.9967, 0.6571], ["O", 0.3326, 0.6943, 0.9583], ["O", 0.4175, 0.2488, 0.782], ["O", 0.6545, 0.3224, 0.6597], ["Lu", 0.6191, 0.941, 0.7475], ["O", 0.5304, 0.0359, 0.7807], ["O", 0.6862, 0.82, 0.7183], ["Lu", 0.4492, 0.1479, 0.8734], ["O", 0.6684, 0.3166, 0.9613], ["O", 0.0034, 0.5075, 0.6548], ["Lu", 0.324, 0.8869, 0.8076], ["O", 0.3179, 0.6738, 0.7166], ["O", 0.8945, 0.1664, 0.8272], ["O", 0.2388, 0.4888, 0.8416], ["O", 0.9656, 0.4567, 0.8312], ["O", 0.9927, 0.4438, 0.895], ["O", 0.6075, 0.795, 0.7806], ["Y", 0.84, 0.9877, 0.6851], ["Y", 0.9953, 0.3428, 0.6808], ["Y", 0.9849, 0.1817, 0.7461], ["O", 0.2647, 0.0225, 0.8992], ["O", 0.8007, 0.0594, 0.7733], ["Y", 0.3318, 0.5231, 0.6864], ["O", 0.6366, 0.7944, 0.9037], ["O", 0.1646, 0.8386, 0.6572], ["O", 0.7273, 0.8715, 0.847], ["O", 0.3495, 0.6892, 0.8948], ["O", 0.1664, 0.3689, 0.9578], ["O", 0.8598, 0.774, 0.7837], ["Lu", 0.7024, 0.6869, 0.8712], ["O", 0.3768, 0.2745, 0.8458], ["O", 0.534, 0.5182, 0.9011], ["Y", 0.6455, 0.4637, 0.9346], ["O", 0.6327, 0.2394, 0.8385], ["Y", 0.5669, 0.4026, 0.8162], ["Y", 0.0119, 0.8163, 0.9322], ["O", 0.6804, 0.8251, 0.6575], ["Y", 0.9403, 0.0768, 0.8659], ["Lu", 0.8131, 0.4498, 0.7428], ["Y", 0.0232, 0.3019, 0.9224], ["Lu", 0.1537, 0.6054, 0.8672], ["Y", 0.4346, 0.6312, 0.8088], ["O", 0.1119, 0.743, 0.8981], ["O", 0.4188, 0.7969, 0.8314], ["Y", 0.2312, 0.1232, 0.8096], ["O", 0.1375, 0.2239, 0.7829], ["O", 0.8288, 0.16, 0.6569], ["Lu", 0.1208, 0.8952, 0.8662], ["O", 0.9452, 0.3486, 0.7698], ["O", 0.176, 0.8442, 0.9604], ["Y", 0.8081, 0.386, 0.867], ["O", 0.8187, 0.1424, 0.7134], ["O", 0.0089, 0.0084, 0.6578], ["O", 0.3342, 0.1678, 0.6586], ["O", 0.492, 0.0035, 0.9583], ["Y", 0.7448, 0.2114, 0.7997], ["O", 0.7852, 0.563, 0.8503], ["O", 0.2267, 0.9659, 0.7758], ["Y", 0.4895, 0.3263, 0.6873], ["Y", 0.9307, 0.6183, 0.8095], ["Y", 0.6505, 0.1524, 0.686], ["Y", 0.6578, 0.1537, 0.9309], ["Y", 0.1437, 0.5522, 0.7451], ["O", 0.3226, 0.1903, 0.72], ["Y", 0.9855, 0.6571, 0.6826], ["O", 0.4997, 0.5025, 0.6586], ["O", 0.2547, 0.5131, 0.7797], ["O", 0.8278, 0.6655, 0.657], ["Y", 0.8019, 0.947, 0.9328], ["O", 0.4993, 0.4895, 0.961], ["O", 0.4933, 0.995, 0.7182], ["Lu", 0.672, 0.6632, 0.6835], ["O", 0.3391, 0.6772, 0.6567], ["O", 0.3163, 0.0136, 0.8388], ["O", 0.0039, 0.0082, 0.7209], ["O", 0.8201, 0.1141, 0.9015], ["Lu", 0.0791, 0.3666, 0.8093], ["O", 0.6367, 0.3065, 0.9012], ["O", 0.8172, 0.6358, 0.7215], ["Y", 0.0345, 0.8429, 0.7492], ["O", 0.156, 0.371, 0.7208], ["O", 0.831, 0.6476, 0.9562], ["Y", 0.5413, 0.864, 0.8709]]}, "definitions": "The barrier for holes is the channel's valence edge less the insulator's, and that for electrons is the insulator's conduction edge less the channel's. By our own rule, the glass's valence edge passes over one filled level for every 20 anions, which in oxides usually puts it 0.2 to 0.7 eV under the highest, and with nitrogen can put it further. Its conduction edge passes over up to as many empty levels that are spread over fewer than ten atoms.", "run_times": ["r²SCAN and HSE06 on the channel's crystal (4 atoms): 11 s on 16 vCPUs (Intel Xeon).", "melt, quench and vibrations of the glass with PET-MAD, 6 runs (100 atoms): 2,260 to 3,544 s each on 4 vCPUs (AMD EPYC).", "r²SCAN relaxation of the glass in the DFT code, 6 runs (100 atoms): 144 to 1,182 s each on 16 vCPUs (AMD EPYC, Intel Xeon).", "levels of the glass in the DFT code, once with HSE06 and twice with dielectric-dependent PBE0, 6 runs (100 atoms): 409 to 919 s each on 16 vCPUs (AMD EPYC, Intel Xeon).", "melt and quench of the insulator on the channel with PET-MAD, 10 runs (277 atoms): 638 to 1,367 s each on 16 vCPUs (AMD EPYC, Intel Xeon).", "r²SCAN relaxation of the stack in the DFT code, 10 runs (367 atoms): 310 to 1,149 s each on 16 vCPUs (AMD EPYC, Intel Xeon)."]}